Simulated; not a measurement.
{"formula": "La2NiGaO6", "space_group": "C2/m", "property": "effective masses", "method": {"name": "r²SCAN+U without spin–orbit coupling or phonons, as the bare bands' conductivity masses, averaged over each edge's carriers at 300 K", "program": "The DFT code and BoltzTraP2 26.3.1", "known_error": "We have no test on magnets, whose masses depend strongly on the functional and the U."}, "notes": ["A carrier's mass is the harmonic mean over directions.", "The distance to the next band is the least at one k-point, among the states within 0.1 eV of the edge.", "A density-of-states mass is that of one band with both spins which would hold as many carriers.", "The moments are held in their order, which a real crystal may have lost at 300 K. Another order, even of nearly the same energy, can halve or double a heavy mass.", "These masses can depend strongly on the U, and with the same U two codes differed by a quarter in one of our tests. Real carriers in such a crystal may hop as small polarons, which are left out.", "Coordinates of k are in the reciprocal axes of the conventional cell.", "The remaining notes are on the crystal's structure and ground state.", "In our tests on oxides, the gap in r²SCAN with a U missed measured ones by 0.5 eV on average, and was about as often too wide as too narrow.", "r²SCAN+U can choose the wrong magnetic order, or give one to a crystal that really has none."], "caution": "Some of these results are doubtful; see the notes after them.", "structure": {"cell": {"a": 9.489, "b": 5.401, "c": 5.479, "beta": 123.76}, "sites": [["La", "4i", 0.253, 0, 0.7591], ["Ni", "2a", 0, 0, 0], ["Ga", "2d", 0, 0.5, 0.5], ["O", "4i", 0.2606, 0, 0.3297], ["O", "8j", 0.0393, 0.246, 0.796]], "relaxed_in": "r²SCAN+U (U = 2.4 eV on Ni)", "starting_structure": "a calculated one from the Alexandria database"}, "values": {"electron_mass_mₑ": 1.7, "electron_masses_by_direction_mₑ": {"at 12° from the normal to the bc plane": 1.0, "along b": 1.6, "at 12° from c": 7.3}, "electron_density_of_states_mass_mₑ": 2.5, "effective_density_of_conduction_states_at_300_K_per_cm3": 9.7e+19, "conduction_bottom_at": "near k = (1, 0.45, −0.5)", "distance_to_the_next_conduction_band_of_its_spin_eV": 4.08, "distance_to_the_conduction_bottom_of_the_other_spin_eV": 1.54, "hole_mass_mₑ": 1.0, "hole_masses_by_direction_mₑ": {"at 11° from the normal to the bc plane": 0.52, "at 11° from c": 1.7, "along b": 2.3}, "hole_density_of_states_mass_mₑ": 0.82, "effective_density_of_valence_states_at_300_K_per_cm3": 1.9e+19, "valence_top_at": "Γ", "distance_to_the_next_valence_band_of_its_spin_eV": 0.81, "distance_to_the_valence_top_of_the_other_spin_eV": 0.81}, "ground_state": {"method": "r²SCAN+U", "program": "dft", "energy_above_hull_meV_per_atom": 27, "magnetic_order": "ferromagnetic"}, "notes_on_the_results": {"notes": ["The gap of these bands, 0.30 eV, is well under HSE06's, 1.55, but HSE06 can overstate the gaps of such compounds, so either may be the nearer.", "The real crystal may be a metal, without these band edges.", "The remaining notes are on the crystal's structure and ground state.", "The gap depends on the magnetic order: on the k-points of the final runs in r²SCAN+U, an order with opposed spins at +10.0 meV per Ni has a gap about 0.4 eV wider than the given order's."]}, "run_times": {"this_property": ["r²SCAN+U single point with band energies, 5 runs (10 atoms, 384 k-points, spin-polarised): from 17 s (bands at 262 k-points) to 22 s (bands at 320 k-points) on 16 vCPUs (AMD EPYC), summing to 98 s.", "BoltzTraP2, band interpolation and Boltzmann transport (10 atoms, 2 bands, 642 irreducible k-points): 10 s on 4 vCPUs (Intel Xeon).", "Together these used 27 vCPU-minutes."]}}